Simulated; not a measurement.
{"formula": "NiI2F2", "space_group": "Cmmm", "property": "Bader charges", "method": {"name": "r²SCAN+U+rVV10 (U = 2.4 eV on Ni), with Bader's analysis of the density", "program": "our DFT code", "known_error": "In our tests on over 100 crystals, our DFT code's and VASP's mean charges of an element differed by 0.01 e in the median, and by about 0.3 e at most, in perchlorates, where our DFT code's match a calculation with all the electrons."}, "notes": ["A Bader charge is not an oxidation state: in a salt it's usually smaller, and in an alloy it also counts how the atoms share the space.", "Our own script averages the atoms' charges, and gives any maximum of the density on a bond between two like atoms of a non-metal or metalloid to those atoms.", "Electrons between the atoms, as in an electride, count as an atom's unless the density has a maximum there.", "The values leave out spin–orbit coupling.", "The remaining notes are on the crystal's structure and ground state.", "r²SCAN+U+rVV10 can choose the wrong magnetic order, or give one to a crystal that really has none."], "caution": "The crystal's structure or ground state is in some doubt; see the notes after the results.", "structure": {"cell": {"a": 6.277, "b": 7.861, "c": 3.976}, "sites": [["Ni", "2a", 0, 0, 0], ["I", "4j", 0, 0.2474, 0.5], ["F", "4g", 0.2876, 0, 0]], "relaxed_in": "r²SCAN+U+rVV10 (U = 2.4 eV on Ni)", "starting_structure": "a calculated one from the Open Quantum Materials Database"}, "values": {"mean_charges_e": {"Ni": 1.12, "I": 0.15, "F": -0.71}, "mean_basin_volumes_Å3": {"Ni": 10.4, "I": 30.6, "F": 13.2}}, "ground_state": {"method": "r²SCAN+U+rVV10", "program": "our DFT code", "energy_above_hull_meV_per_atom": 492, "magnetic_order": "ferromagnetic"}, "notes_on_the_results": {"notes": ["The remaining notes are on the crystal's structure and ground state.", "The crystal comes out as a metal with its U, which suits insulators: a U favours moments, and an order of charges or orbitals that would open a gap can be missed."]}, "run_times": {"this_property": ["Our DFT code, r²SCAN+U+rVV10 single point with Bader charges (5 atoms, 1,024 k-points, spin-polarised): 26 s on 16 vCPUs (Intel Xeon)."]}}